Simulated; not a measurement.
{"formula": "Ti3PdAl4", "space_group": "P4/mmm", "property": "plasma frequency and Fermi velocity", "method": {"name": "r²SCAN", "program": "The DFT code and BoltzTraP2 26.3.1", "known_error": "In our tests on 28 metals, its plasma frequencies missed the measured ones by 13% in the median and were mostly too high, most of all in the magnets Fe and FeSn, at 1.7 and 2.6 times the measured."}, "notes": ["BoltzTraP2 interpolated the bands from 162 irreducible k-points. The sums over the Fermi surface are at 300 K, without spin–orbit coupling. The plasma frequency is Drude's, unscreened. All electrons are taken to have one mean free path λ, which isn't calculated. Correlations that make electrons heavier are left out."], "values": {"plasma_frequency_eV": 3.93, "rms_fermi_velocity_1e5_m_per_s": 3.92, "resistivity_times_mean_free_path_1e-16_ohm_m2": 13.2, "lowest_plasma_frequency_eV": 3.7, "highest_plasma_frequency_eV": 4.04, "resistivity_times_mean_free_path_along_best_axis_1e-16_ohm_m2": 12.0, "resistivity_times_mean_free_path_along_worst_axis_1e-16_ohm_m2": 16.2}, "structure": {"cell": {"a": 2.857, "c": 15.314}, "sites": [["Ti", "1a", 0, 0, 0], ["Ti", "2g", 0, 0, 0.2624], ["Pd", "1b", 0, 0, 0.5], ["Al", "2h", 0.5, 0.5, 0.1306], ["Al", "2h", 0.5, 0.5, 0.3894]], "relaxed_in": "r²SCAN", "starting_structure": "a calculated one from the Alexandria database"}, "ground_state": {"method": "r²SCAN", "program": "dft", "energy_above_hull_meV_per_atom": 19, "magnetic_order": "none"}, "notes_on_the_results": {"notes": ["The plasma frequency is 4.04 eV in the ab plane and 3.70 along c, with a root mean square of 3.93. On their own k-mesh, these sums have 0.60 states per eV and atom at the Fermi level.", "The resistivity times λ is 12.0 × 10⁻¹⁶ Ω m² in the ab plane and 16.2 along c, with a harmonic mean of 13.2."]}, "run_times": {"this_property": ["r²SCAN single point with band energies, 2 runs (8 atoms, 392 k-points): 12 s (bands at 77 k-points) and 16 s (bands at 162 k-points) on 4 vCPUs (AMD EPYC).", "r²SCAN single point with band energies (8 atoms, 392 k-points, bands at 320 k-points): 9 s on 16 vCPUs (AMD EPYC).", "BoltzTraP2, band interpolation and Boltzmann transport, 2 runs (8 atoms, 6 bands): 5 s (77 irreducible k-points) and 5 s (162 irreducible k-points) on 4 vCPUs (AMD EPYC).", "Together these used 4.9 vCPU-minutes."]}}